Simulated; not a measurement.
{"defect": "Ga in place of Si", "place": "1.3 Å into the amorphous SiO₂ from interface 2, the N face, (000-1), of GaN under SiO₂", "stack": "SiO₂ on the polar faces of GaN", "series": ["Ga on the Si site of amorphous SiO₂ in a stack of SiO₂ on the polar faces of GaN, by its depth at interface 2, the N face, (000-1), of GaN under SiO₂"], "model": "The clean cell has 266 atoms and is 11.5 × 11.5 Å in the plane. It repeats 12 Å of GaN and 13 Å of amorphous SiO₂, with no vacuum. In the plane the GaN has r²SCAN's lattice constant (a = 3.184 Å). The film is one small, fully bonded network of about 2.3 g/cm³, which stands in for the glass. Interface 1 has 12 Ga–O bonds to the film. Interface 2 has seven N–Si and four N–Ga bonds to the film, with four Ga atoms in the film beside it. Both faces' bonding was chosen by counting electrons, to fill every bond and to offset the crystal's polarisation. The cell has one threefold Ga atom and three threefold O atoms. The cell is one of 48 networks that were annealed by switching bonds under a model of springs, with six H atoms on chosen sorts of site. The learned potential PET-MAD relaxed the lowest, and r²SCAN chose among eight for a low energy, a clean gap, a small field in the channel and a usual density. The cell was aged until 47 anneals and pushes with PET-MAD proposed nothing that r²SCAN put 0.01 eV lower. r²SCAN then relaxed its atoms and its period. A real interface has many local structures, and this is only one.", "method": "Plane-wave PAW DFT in our DFT code, with waves that fade out about a cutoff of 510 eV and end at 561, the one k-point (¼, ¼, ¼) and 0.01 eV of Gaussian smearing. The meta-GGA r²SCAN and the screened hybrid HSE06 each relaxed all the atoms, at a fixed lattice. The learned potential PET-MAD, which knows no charge, relaxed 50 starts near this site and proposed 26 forms. Rough neutral single points, and then the relaxed states' orbitals, suggested which charges could be stable with the Fermi level between about -1.0 and 4.8 eV on HSE06's scale below. No charge past ±4 was tried, nor past ±2 in a cell that differs from the clean one only by an O atom or an added H. r²SCAN relaxed the likeliest forms, and some that were built by rule, with the charge +3, +1, 0 or −1. In each charge that it held, it also relaxed any new form among the lowest two that another learned potential found from those forms and 32 or more distortions. That search had two rounds, whose starts and forms are counted together, repeats included. The second had more and other distortions, and handed up to twice as many forms to r²SCAN. HSE06 relaxed the lowest of them and further starts, with the charge +1, 0 or −1. Each charge's lowest state was then solved again, in every functional, with a free spin and a search for lower electronic states. A charge counts only if it stays at the defect. Its periodic images are removed by this study's own solution of Komsa and Pasquarello's model, with a Gaussian charge and a fitted dipole between layers of calculated permittivity, lined up at the far atoms. As a check, HSE06 relaxed each state again in a cell of twice the area, without that search. A layer's band edges are calculated apart, in the same functional on a k-mesh, and lined up by the potential at its inner atoms. They are the bulk material's, and lack a thin layer's confinement, though a monolayer's are those of the lone sheet. A crystal's have r²SCAN's shift from spin–orbit coupling, which nothing else has, and a glass's lie in the tails of its bands. No energy has vibrations or temperature.", "known_errors": "Against 10 measured levels of dangling bonds at Si and SiC under SiO₂, HSE06 was 0.58 eV off on average (28% of the gap). That failed our check, as it did no better between like cases than predicting no change. On Si its +1/0 levels were on average 0.31 eV too low (28%), and its 0/−1 levels 0.13 eV too high (12%). On SiC those of a C adatom over a second-layer C, which may not be the measured centre, were 2.01 eV too high (62%). On the hollow site, which was tried afterwards, its +1/0 level was 0.43 eV too low (13%), and its 0/−1 level 0.92 eV too high (28%). Against 46 measured levels of main-group defects in bulk crystals, placed in the middle of such stacks' channels, HSE06 gave a value for 43, and was 0.13 eV off on average (7% of the gap). That missed our marks, but beat predicting no change between like cases. Against 24 measured levels of transition metals placed likewise, HSE06 was 0.18 eV off on average (13% of the gap). That passed our check. Against 9 measured levels in insulators, which are less surely assigned, HSE06 gave a value for 7, and was 0.54 eV off on average (8% of the insulator's calculated gap), mostly too low. That missed our marks, but beat predicting no change between like cases. Against 36 measured valence offsets at insulators, HSE06 was 0.73 eV off on average (36% of their size), mostly too low. That missed our marks, but beat predicting no change between like cases. HSE06's isotropic hyperfine couplings were a median of 22% from 9 measured ones. That missed our marks, but beat predicting no change between like cases. This stack's HSE06 barrier for holes from GaN into amorphous SiO₂, at its (0001) face, is 1.16 eV (53%) under the median of 4 laboratories' measurements, which span 1.4 eV. This stack's HSE06 barrier for holes from GaN into amorphous SiO₂, at its (000-1) face, is 1.60 eV (60%) under the median of 2 laboratories' measurements, which span 1.1 eV. This stack's HSE06 barrier for electrons from GaN into amorphous SiO₂, at its (0001) face, is 0.31 eV (11%) over one laboratory's measurement. This stack's HSE06 barrier for electrons from GaN into amorphous SiO₂, at its (000-1) face, is 1.10 eV (52%) over one laboratory's measurement. A 4×4 k-mesh moved r²SCAN's formation energies of seven defects by up to 0.03 eV (about 1%) in a stack on Si that is 12 Å wide, and a Si vacancy's by 0.18 eV (about 5%) in one of 11 Å. The search for forms had one round unless the method says two, and it can miss a lower one, above all in a glass. After one round, a harder search put some charge over 0.1 eV lower in r²SCAN in 18 of 70 random defects, by 0.55 eV on average (19% of those formation energies) and up to 1.3. After two, a third round did so in 8 of 50 others, by 0.47 eV on average (23% of those formation energies) and up to 1.0. A state with fewer than two unpaired electrons had our DFT code's light search for lower electronic states, and its standard one lowered none of 180 such states. In 139 defects, VASP's r²SCAN levels on the same structures differed by 0.02 eV on average (0.8% of the first layer's HSE06 gap).", "notes": ["In HSE06's charge +1 the stack's own anions have bonded to each other (N6–O246), which takes two holes. A level that makes such a bond may be the stack's own, and the search reaches it beside only some defects.", "The defect may have further levels in its own layer's wider gap, since a charge whose orbital lies in the bands of GaN can't be kept on it here."], "conventions": "Edges, levels and orbitals count from each functional's own valence edge of GaN, where that layer comes nearest to the defect. A formation energy has the Fermi level there, and exchanges atoms with α-Ga and Si. A solid element has its r²SCAN structure, a dense k-mesh, and no spin unless it's Cr, Mn, Fe, Co or Ni. A hybrid's energy for a metal is a doubtful zero, as the program often warned there of an unstable state, and its search lowered Co and Ni by 0.1 to 0.3 eV an atom. Atoms keep their numbers in the clean stack. The near atoms' places count from the defect's centre, with z across the layers. Each is at its periodic image nearest that, so a bond may cross the cell's edge. An IAO charge is an atom's charge in our DFT code's intrinsic atomic orbitals. A distortion includes any shift of whole layers against each other, which so small a cell can exaggerate.", "the_site_in_the_clean_stack_in_HSE06": {"atoms": [{"atom": "Si206", "bonds_angstrom": ["O 1.554", "O 1.622", "O 1.644", "N 1.778"], "bond_angles_degrees": [103.6, 106.0, 106.0, 112.1, 113.2, 115.7], "iao_charge": 1.72}]}, "band_edges_eV": {"HSE06": {"GaN": {"valence": 0.0, "conduction": 3.21}, "amorphous SiO₂": {"valence": -1.05, "conduction": 6.42}}, "HISS": {"GaN": {"valence": 0.0, "conduction": 4.06}, "amorphous SiO₂": {"valence": -1.29, "conduction": 7.25}}, "TASK": {"GaN": {"valence": 0.0, "conduction": 3.11}, "amorphous SiO₂": {"valence": -0.88, "conduction": 7.61}}, "r²SCAN": {"GaN": {"valence": 0.0, "conduction": 2.36}, "amorphous SiO₂": {"valence": -0.76, "conduction": 5.61}}, "G₀W₀ from HSE06, in the bulk crystal, on HSE06's scale, with no like correction to the defect's levels": {"known_error": "G₀W₀'s edges aren't shown to be better than the hybrids'. It has no vertex terms or vibrations, its gap of Si is 1.41 eV, or 26% over the 1.12 measured at room temperature, and a start from r²SCAN made seven crystals' gaps 6 to 15% narrower.", "GaN": {"valence": -0.8, "conduction": 3.11}}}, "lowest held charges as the Fermi level rises through the gap of GaN": {"HSE06": ["+1", "−1"], "HISS": ["+1", "−1"], "TASK": ["+1", "−1"], "r²SCAN": ["+1", "−1"]}, "charge_transition_levels": [{"charges": "+1/0", "eV": {"HSE06": 1.56, "HISS": 1.99, "TASK": 1.04, "r²SCAN": 0.79}, "against GaN": {"in the gap": ["HSE06", "HISS", "TASK", "r²SCAN"]}, "in_HSE06": {"both_charges_can_be_the_lowest": false, "note": "The two charges differ in their bonds, so the distortion and any relaxation energy include that rebonding, which may have a barrier.", "from the edges of GaN, eV": {"over_valence": 1.56, "under_conduction": 1.65}, "from the edges of amorphous SiO₂, eV": {"over_valence": 2.61, "under_conduction": 4.86}, "eV in a cell of twice the area": 1.55}}, {"charges": "+1/−1", "eV": {"HSE06": 1.14, "HISS": 1.43, "TASK": 0.45, "r²SCAN": 0.52}, "against GaN": {"in the gap": ["HSE06", "HISS", "TASK", "r²SCAN"]}, "in_HSE06": {"both_charges_can_be_the_lowest": true, "mass_weighted_distortion_angstrom_root_u": 7.7, "note": "The two charges differ in their bonds, so the distortion and any relaxation energy include that rebonding, which may have a barrier.", "from the edges of GaN, eV": {"over_valence": 1.14, "under_conduction": 2.07}, "from the edges of amorphous SiO₂, eV": {"over_valence": 2.19, "under_conduction": 5.28}, "eV in a cell of twice the area": 1.17}}, {"charges": "0/−1", "eV": {"HSE06": 0.72, "HISS": 0.87, "TASK": -0.14, "r²SCAN": 0.24}, "against GaN": {"in the gap": ["HSE06", "HISS", "r²SCAN"], "under the valence edge": ["TASK"]}, "in_HSE06": {"both_charges_can_be_the_lowest": false, "mass_weighted_distortion_angstrom_root_u": 10.8, "note": "The two charges differ in their bonds, so the distortion and any relaxation energy include that rebonding, which may have a barrier.", "from the edges of GaN, eV": {"over_valence": 0.72, "under_conduction": 2.49}, "from the edges of amorphous SiO₂, eV": {"over_valence": 1.76, "under_conduction": 5.71}, "at the fixed atoms of charge 0": {"vertical_level_eV": 2.62, "relaxation_energy_eV": 1.91}, "eV in a cell of twice the area": 0.79}}], "U = E(q+1) + E(q−1) − 2E(q), in eV, by q": {"0": {"HSE06": -0.85, "HISS": -1.12, "TASK": -1.17, "r²SCAN": -0.55}}, "charge_states": [{"charge": "+1", "formation_energy_eV": {"HSE06": 2.67, "HISS": 2.5, "r²SCAN": 3.33}, "in_HSE06": {"net_spin_moment_mu_B": 0, "atoms": [{"atom": "Ga267", "bonds_angstrom": {"O160": 1.747, "O251": 1.882, "O170": 1.926, "N11": 1.977}, "bond_angles_degrees": [77.2, 101.7, 102.3, 111.5, 116.9, 138.4], "iao_charge": 1.11}, {"atom": "N6", "bonds_angstrom": {"O246": 1.5, "Ga21": 1.966, "Ga24": 2.002, "Ga22": 2.048}, "bond_angles_degrees": [96.0, 105.4, 105.7, 106.1, 119.5, 125.2], "iao_charge": -0.47, "iao_charge_in_the_clean_stack": -0.87}, {"atom": "Si179", "bonds_angstrom": {"O164": 1.588, "O249": 1.589, "O216": 1.599, "O246": 1.774}, "bond_angles_degrees": [100.0, 101.6, 107.6, 110.1, 116.3, 118.7], "iao_charge": 1.8, "iao_charge_in_the_clean_stack": 1.71}], "new_bonds_angstrom": {"N6–O246": 1.5, "N11–Ga267": 1.98, "O160–Ga267": 1.75, "Ga169–O251": 1.99, "O170–Ga267": 1.93, "Si179–O246": 1.77, "O251–Ga267": 1.88}, "broken_bonds_angstrom": {"N6–Si179": 2.77}, "largest_move_of_a_host_atom_angstrom": {"within 5 Å": 1.63, "beyond": 0.67}, "included_correction_for_periodic_images_eV": 0.15, "near_atoms_angstrom": {"Ga267": [0.27, 0.29, 0.02], "O170": [-0.72, -1.33, -0.28], "O160": [-0.38, 1.76, -0.66], "O251": [1.63, -0.96, -0.37], "N11": [0.32, 0.37, 1.99], "Si209": [-2.13, -1.4, 0.42], "O246": [-2.53, 0.45, 0.65], "O255": [2.46, 1.28, -0.09], "Ga169": [0.99, -2.81, 0.0], "Ga23": [-0.14, -1.38, 2.67], "Si192": [3.03, -0.25, 0.02], "Ga24": [-0.93, 1.7, 2.58], "N5": [-1.98, -1.85, 2.07], "Ga157": [-0.08, 3.45, -0.19], "Ga27": [2.08, 0.87, 2.62], "O249": [-2.63, 1.18, -1.96], "N6": [-2.72, 0.99, 2.04], "Si179": [-3.46, 1.28, -0.61], "O216": [-3.46, 2.79, -0.08], "Ga21": [-3.37, -0.7, 2.83], "O164": [-4.84, 0.5, -0.51], "Ga22": [-4.09, 2.41, 2.59]}}, "change of HSE06's formation energy in a cell of twice the area, eV": 0.03}, {"charge": "0", "formation_energy_eV": {"HSE06": 4.23, "HISS": 4.49, "r²SCAN": 4.12}, "in_HSE06": {"net_spin_moment_mu_B": 1, "atoms": [{"atom": "Ga267", "bonds_angstrom": {"O251": 1.842, "O160": 1.881, "O246": 1.953, "N11": 1.973, "O170": 2.186}, "iao_charge": 1.13}, {"atom": "O160", "bonds_angstrom": {"Ga267": 1.881, "Ga157": 1.912}, "bond_angles_degrees": [128.5], "iao_charge": -0.4, "iao_charge_in_the_clean_stack": -0.87}], "new_bonds_angstrom": {"N11–Ga267": 1.97, "O160–Ga267": 1.88, "Ga169–O251": 2.22, "O170–Ga267": 2.19, "Si179–O246": 1.78, "O246–Ga267": 1.95, "O251–Ga267": 1.84}, "largest_move_of_a_host_atom_angstrom": {"within 5 Å": 0.76, "beyond": 0.24}, "hirshfeld_spins": {"O160": 0.78, "O249": 0.12}, "hyperfine_couplings_MHz": [{"atom": "O160", "isotope": "O-17", "isotropic": -66.8, "principal_values": [-328.7, 63.2, 65.1]}, {"atom": "O249", "isotope": "O-17", "isotropic": -78.1, "principal_values": [-123.7, -55.4, -55.3]}, {"atom": "Ga267", "isotope": "Ga-69", "isotropic": -87.2, "principal_values": [-90.7, -88.5, -82.4]}, {"atom": "Ga157", "isotope": "Ga-69", "isotropic": -69.1, "principal_values": [-72.1, -68.6, -66.5]}], "localised_orbitals": [{"eV": 2.04, "spin": "down", "filling": 0.0, "share_on_the_near_atoms": 0.94, "largest_shares": {"O160": 0.73, "O249": 0.12}}], "included_correction_for_periodic_images_eV": 0.0, "near_atoms_angstrom": {"Ga267": [0.0, 0.0, 0.0], "O251": [1.53, -0.95, -0.39], "O160": [-0.05, 1.65, -0.9], "O246": [-1.95, -0.14, -0.05], "N11": [0.2, 0.33, 1.93], "O170": [-0.6, -2.07, -0.38], "Si209": [-2.05, -1.77, 0.24], "O255": [2.39, 1.31, -0.12], "Si192": [2.91, -0.22, 0.01], "Ga23": [-0.2, -1.44, 2.64], "Ga169": [0.94, -3.04, 0.01], "Ga24": [-1.12, 1.63, 2.51], "O249": [-2.27, 1.7, -1.51], "Ga27": [1.97, 0.86, 2.57], "Si179": [-3.16, 1.16, -0.11], "N5": [-2.0, -1.92, 2.0], "Ga157": [-0.16, 3.41, -0.17]}}, "change of HSE06's formation energy in a cell of twice the area, eV": 0.01}, {"charge": "−1", "formation_energy_eV": {"HSE06": 4.95, "HISS": 5.36, "r²SCAN": 4.37}, "in_HSE06": {"net_spin_moment_mu_B": 0, "atoms": [{"atom": "Ga267", "bonds_angstrom": {"O160": 1.755, "O251": 1.906, "N11": 1.983, "O170": 2.053}, "bond_angles_degrees": [73.3, 101.0, 106.2, 112.4, 125.5, 130.4], "iao_charge": 1.12}, {"atom": "N6", "bonds_angstrom": {"Ga22": 1.82, "Ga21": 1.836, "Ga24": 1.847}, "bond_angles_degrees": [116.6, 118.7, 120.7], "iao_charge": -0.94, "iao_charge_in_the_clean_stack": -0.87}, {"atom": "Si179", "bonds_angstrom": {"O164": 1.609, "O249": 1.609, "O216": 1.636, "O246": 1.649}, "bond_angles_degrees": [103.5, 104.2, 104.2, 112.7, 115.5, 116.7], "iao_charge": 1.81, "iao_charge_in_the_clean_stack": 1.71}], "new_bonds_angstrom": {"N11–Ga267": 1.98, "O160–Ga267": 1.75, "Ga169–O251": 2.09, "O170–Ga267": 2.05, "Si179–O246": 1.65, "O251–Ga267": 1.91}, "broken_bonds_angstrom": {"N6–Si179": 3.11}, "largest_move_of_a_host_atom_angstrom": {"within 5 Å": 1.06, "beyond": 0.78}, "included_correction_for_periodic_images_eV": 0.07, "near_atoms_angstrom": {"Ga267": [0.15, 0.13, 0.03], "O160": [-0.21, 1.64, -0.78], "O170": [-0.57, -1.76, -0.31], "O251": [1.66, -0.98, -0.32], "N11": [0.29, 0.33, 2.0], "O246": [-2.15, 0.02, 0.12], "Si209": [-2.06, -1.61, 0.31], "O255": [2.48, 1.3, -0.07], "Ga23": [-0.15, -1.42, 2.68], "Si192": [3.03, -0.22, 0.03], "Ga169": [0.96, -2.92, 0.02], "Ga24": [-1.03, 1.65, 2.59], "Ga157": [-0.11, 3.32, -0.19], "N5": [-1.95, -1.9, 2.05], "Si179": [-3.18, 1.08, -0.61], "Ga27": [2.04, 0.85, 2.61], "O249": [-2.57, 1.23, -2.09], "N6": [-2.8, 1.13, 2.48], "O216": [-3.2, 2.61, -0.04], "Ga21": [-3.29, -0.62, 2.74], "O164": [-4.62, 0.36, -0.53], "Ga22": [-4.1, 2.39, 2.73]}}, "change of HSE06's formation energy in a cell of twice the area, eV": 0.09, "higher_forms_without_the_electronic_search": {"r²SCAN": [{"eV_higher": 0.21, "net_spin_moment_mu_B": 0, "new_bonds_angstrom": {"N11–Ga267": 1.94, "O160–Si179": 1.94, "O160–Ga267": 1.81, "Ga169–O251": 2.28, "Si179–O246": 1.82, "O246–Ga267": 1.92, "O251–Ga267": 1.84}, "broken_bonds_angstrom": {"N6–Si179": 2.31}}, {"eV_higher": 0.37, "net_spin_moment_mu_B": 0, "new_bonds_angstrom": {"N11–Ga267": 2.01, "O160–Ga267": 1.79, "Ga169–O251": 2.21, "Si179–O246": 1.84, "O246–Ga267": 1.96, "O251–Ga267": 1.88}, "broken_bonds_angstrom": {"N12–Ga157": 3.59}}]}}], "to_add_to_HSE06's_formation_energies_eV": {"with Si from amorphous SiO₂ that is in equilibrium with the element O": -8.58}, "charges_tried_and_not_held": {"r²SCAN": {"+3": "a hole lay in the stack's own filled states, wholly or in part"}}, "agreement_of_the_functionals": {"formation_energies_of_one_sign": "3 of 3"}, "run_times": ["r²SCAN relaxation in our DFT code, 13 runs (266 atoms): 59 to 710 s each on 16 vCPUs (AMD EPYC, AMD EPYC 9755, Intel Xeon, Intel Xeon 6975P-C).", "search of the defect's forms with the learned potential PET-MAD, 2 runs (266 atoms): 339 to 437 s each on 16 vCPUs (AMD EPYC).", "r²SCAN single point with a search for lower states in our DFT code (266 atoms): 203 s on 16 vCPUs (AMD EPYC).", "r²SCAN rough single points on the proposed forms in our DFT code, 6 runs (266 atoms): 105 to 333 s each on 16 vCPUs (AMD EPYC 9755, Intel Xeon, Intel Xeon 6975P-C).", "relaxations with a learned potential, and not DFT, 6 runs (266 atoms): 6 to 11 s each on one shared H100.", "r²SCAN relaxation in our DFT code, 6 runs (266 atoms): 13 to 26 s each on one H100.", "r²SCAN single point with a search for lower states in our DFT code, 3 runs (266 atoms): 13 to 16 s each on one H100.", "HSE06 relaxation in our DFT code (266 atoms): 371 s on 16 vCPUs (AMD EPYC).", "HSE06 single point with a search for lower states in our DFT code (266 atoms): 41 s on one H200.", "HSE06 relaxation in our DFT code, 6 runs (266 to 532 atoms): 19 to 98 s each on one H100.", "HSE06 single point with a search for lower states in our DFT code, 4 runs (266 atoms): 39 to 50 s each on one H100.", "HISS single point with a search for lower states in our DFT code, 3 runs (266 atoms): 55 to 72 s each on one H100.", "HISS single point with a search for lower states in our DFT code (266 atoms): 93 s on one H200.", "TASK single point with a search for lower states in our DFT code, 3 runs (266 atoms): 12 to 16 s each on one H100.", "TASK single point with a search for lower states in our DFT code (266 atoms): 142 s on 16 vCPUs (AMD EPYC).", "HSE06 relaxation in our DFT code (532 atoms): 36 s on one H200."]}